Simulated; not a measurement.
{"formula": "Mg3AsN", "space_group": "Pm-3m", "property": "lattice thermal conductivity", "of": {"temperature_K": 300}, "method": {"name": "harmonic phonons by finite displacements in r²SCAN", "program": "Our DFT code for the forces and phonopy 4.13 for the interpolation, with our own scripts for the force constants and sums", "known_error": "In our tests of r²SCAN, 11 of 136 crystals with a measured structure had an imaginary mode, and in 7 crystals whose lowest mode was at 20i to 73i cm⁻¹, VASP's lay within 9 cm⁻¹ of it."}, "notes": ["The remaining notes are on the crystal's structure and ground state.", "The gap in r²SCAN is typically 20 to 30% too narrow, by our tests."], "caution": "Some of these results are doubtful; see the notes after them.", "values": {"conductivity_W_per_m_K": null}, "structure": {"cell": {"a": 4.204}, "sites": [["Mg", "3c", 0, 0.5, 0.5], ["As", "1a", 0, 0, 0], ["N", "1b", 0.5, 0.5, 0.5]], "relaxed_in": "r²SCAN", "starting_structure": "a calculated one from the Materials Project"}, "ground_state": {"method": "r²SCAN", "program": "our DFT code", "energy_above_hull_meV_per_atom": 0, "magnetic_order": "none"}, "notes_on_the_results": {"notes": ["No conductivity was calculated, since the Boltzmann equation needs every phonon to be real.", "There are imaginary modes at 3 of the 10 wavevectors that were calculated. The lowest calculated mode is 49i cm⁻¹ at R. It has 100% of its kinetic energy on Mg. Mg moves furthest. So the crystal would distort at 0 K, unless zero-point motion prevents it. Heat can make such a structure stable, which harmonic phonons can't show."]}, "run_times": {"this_property": ["Our DFT code, r²SCAN single point, 5 runs (5 atoms, 8×8×8 k-mesh): 7 to 23 s each on 4 vCPUs (AMD EPYC), summing to 96 s.", "Our DFT code, r²SCAN single point, 21 runs: from 9 s (10 atoms, 256 k-points) to 21 s (20 atoms, 128 k-points) on 16 vCPUs (AMD EPYC), summing to 5.7 min.", "Our DFT code, r²SCAN DFPT permittivity and Born charges with their ground state (5 atoms, 256 k-points, further k-points of its own for the field's response): 22 s on 4 vCPUs (AMD EPYC).", "phonopy, phonon spectrum and thermal properties from given force constants (5 atoms): 2 s on 4 vCPUs (AMD EPYC).", "phonopy, phonon density of states from given force constants (5 atoms): 3 s on 4 vCPUs (AMD EPYC).", "Together these used 99 vCPU-minutes."]}}